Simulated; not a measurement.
{"formula": "YIrAl5", "space_group": "P4/mmm", "property": "optical response and colour of a metal", "method": {"name": "r²SCAN", "program": "dft", "known_error": "In our tests on 21 metals, its reflectance near 633 nm missed the measured one by 4 percentage points in the median, but by 19 to 28 in copper, TiN and AuAl₂, and in an earlier test by 38 in VN."}, "notes": ["The spectrum is that of independent particles, without local fields or spin–orbit coupling. The free electrons' damping isn't calculated, but taken as 0.1 eV. The transitions between bands are smeared by 0.1 eV, and their lifetimes, which would smooth peaks and dips, are left out.", "A reflectance is a flat surface's at normal incidence, and the colour is that of its mirror reflection in daylight. They and ε are means over polarisations. The film is free-standing and has that mean ε, and the sunlight is AM1.5G. The sphere is far smaller than the wavelength, and a value for a range is a mean over photon energy. The dip is the lowest clear local minimum from 390 to 750 nm, and its place is only rough.", "The lowest plasmon is taken as the first energy at which ε₁ rises through zero with an ε₂ under 2, or under 5 if that zero is sharp. The strongest peak of energy loss can lie far higher. Over 8 eV ε₁ often grazes zero, so the plasmon can be many eV wide, and another zero could have counted. Its energy hasn't been tested against measurement."], "structure": {"cell": {"a": 4.282, "c": 6.9}, "sites": [["Y", "1a", 0, 0, 0], ["Ir", "1b", 0, 0, 0.5], ["Al", "1c", 0.5, 0.5, 0], ["Al", "4i", 0, 0.5, 0.3061]], "relaxed_in": "r²SCAN", "starting_structure": "a calculated one from the Alexandria database"}, "values": {"unscreened_plasma_energy_of_free_electrons_eV": 4.72, "least_unscreened_plasma_energy_over_polarisations_eV": 3.32, "polarisation_of_plasmon_and_onset": "across c", "lowest_plasmon_eV": 16.45, "interband_onset_eV": null, "reflectance_percent": {"450 nm": 47, "550 nm": 53, "633 nm": 52, "650 nm": 52}, "permittivity_at_633_nm": {"ε1": 1.3, "ε2": 19}, "dip_in_reflectance": {"wavelength_nm": 420, "reflectance_percent": 44}, "interband_ε2": {"0.5 eV": 29, "0.75 eV": 26, "1 eV": 21, "1.25 eV": 22, "1.5 eV": 22, "2 eV": 18, "3 eV": 13, "5 eV": 13}, "colour_CIELAB": {"L*": 77, "a*": -3, "b*": 5, "C*": 6}, "sunlight_absorbed_by_an_opaque_piece_percent": 44, "daylight_through_a_10_nm_film_percent": 24, "width_of_hyperbolic_range_eV": 0.0, "absorption_of_a_small_sphere_in_water_um2_per_um3": {"400 to 700 nm": 17, "700 to 1350 nm": 5.9}, "mean_interband_ε2_from_800_to_2500_nm": 23}, "ground_state": {"method": "r²SCAN", "program": "dft", "energy_above_hull_meV_per_atom": 25, "magnetic_order": "none"}, "notes_on_the_results": {"notes": ["The free electrons' plasma energy is 4.72 eV (5.3 across c and 3.3 along c). The plasmon is given for light polarised across c, where the crystal conducts best. That polarisation's ε₁ first rises through zero at 2.87 eV, but with an ε₂ of 9.4 that is too damped to count as a plasmon. The lowest zero that is sharp, or has little loss, is the plasmon at 16.45 eV.", "Up to 8 eV, the mean ε₂ of the transitions between bands has a local peak of 13 at 4.9 eV. For light polarised across c, the ε₂ of the transitions between bands is already over 1 at 0.3 eV, the lowest energy that is looked at, so no onset is given. A clear window, in which it stays under 1 just above the plasmon, is looked for only where the plasmon lies under 5 eV.", "At 633 nm, by axis, ε is −0.91 + 17i across c and 5.7 + 24i along c.", "The absorption of a small sphere of it in water has no strong, clear peak between 0.5 and 5 eV, but rises to 43 μm² per μm³ by 5 eV. The sphere's plasmon needs ε₁ near −3.5 and a small ε₂.", "From 0.55 eV to 2.36 eV, ε₁ is negative for one polarisation and positive for another, and that is the widest of several such stretches. But to count as hyperbolic it has to be larger in size than ε₂ in both, and no such range is 0.05 eV wide. Within that stretch it comes nearest at 1.06 eV, where ε is −9.2 + 22i across c and 11 + 25i along c."]}, "run_times": {"this_property": ["r²SCAN single point with independent-particle optics (7 atoms, 490 k-points, 48 empty bands, k·p interpolation between the k-points): 5.2 min on 4 vCPUs (AMD EPYC)."]}}